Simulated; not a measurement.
{"formula": "La2I5", "space_group": "P2_1/m", "property": "dielectric response", "method": {"name": "r²SCAN+rVV10 finite displacements for the vibrations and the Born charges, by forces and Berry phases, and PBEsol perturbation theory for the electronic permittivity, at 0 K, in its magnetic order", "program": "dft", "known_error": "In our tests on magnetic insulators, nearly all with a U, PBEsol's electronic permittivity on its own structures was typically 17% above the measured one (17 crystals, whose mean errors ran from 5 to 40%), and in CrN, where it stood in as it does here, both permittivities were about 35% above those of one measured film, but no tested crystal was made of layers or chains."}, "notes": ["The indices and the reflectance, at normal incidence, hold well below the gap and above the vibrations, and the polarisability is by Clausius and Mossotti's relation. A single permittivity is a mean over directions, and the single index and the reflectance follow from the mean electronic permittivity. The principal indices are listed lowest first, and the birefringence is their spread.", "Tensors have x along a and y in the plane of a and b, and a Born tensor is that of the atom at its site's listed position, with a row for each direction of the field. An element's sites are numbered in the structure's order.", "The listed frequencies are harmonic, at Γ and transverse, with each degenerate set given once. Stability away from Γ wasn't calculated.", "The values leave out spin–orbit coupling.", "The remaining notes are on the crystal's structure and ground state.", "r²SCAN+rVV10 can choose the wrong magnetic order, or give one to a crystal that really has none."], "caution": "Some of these results are doubtful; see the notes after them.", "structure": {"cell": {"a": 8.665, "b": 4.431, "c": 14.588, "beta": 90.15}, "sites": [["La", "2e", 0.0797, 0.25, 0.3416], ["La", "2e", 0.5867, 0.25, 0.8415], ["I", "2e", 0.1424, 0.25, 0.1193], ["I", "2e", 0.1632, 0.25, 0.7264], ["I", "2e", 0.4535, 0.25, 0.321], ["I", "2e", 0.6498, 0.25, 0.0711], ["I", "2e", 0.8053, 0.25, 0.5085]], "relaxed_in": "r²SCAN+rVV10", "starting_structure": "a measured one from the Crystallography Open Database"}, "values": {"static_permittivity": 12.1, "electronic_permittivity": 8.86, "ionic_permittivity": 3.19, "refractive_index": 2.98, "principal_refractive_indices": [2.471, 3.11, 3.289], "birefringence": 0.817, "reflectance_below_the_gap": 0.247, "electronic_polarisability_Å3_per_formula_unit": 48.4, "static_permittivity_tensor": [[11.5, 0, -1.9], [0, 14.7, 0], [-1.9, 0, 10.0]], "electronic_permittivity_tensor": [[8.78, 0, -1.54], [0, 10.8, 0], [-1.54, 0, 7.0]], "born_charges_e": [{"site": "La1", "mean": 3.04, "tensor": [[2.53, 0, -0.35], [0, 3.58, 0], [-0.48, 0, 3.01]]}, {"site": "La2", "mean": 3.08, "tensor": [[2.55, 0, -0.15], [0, 3.83, 0], [-0.24, 0, 2.87]]}, {"site": "I1", "mean": -1.05, "tensor": [[-0.64, 0, 0.01], [0, -1.68, 0], [-0.01, 0, -0.84]]}, {"site": "I2", "mean": -1.42, "tensor": [[-2.03, 0, -0.69], [0, -1.58, 0], [-0.2, 0, -0.67]]}, {"site": "I3", "mean": -1.08, "tensor": [[-0.8, 0, 0.03], [0, -1.6, 0], [0.06, 0, -0.83]]}, {"site": "I4", "mean": -1.28, "tensor": [[-0.89, 0, 0.59], [0, -1.27, 0], [0.53, 0, -1.68]]}, {"site": "I5", "mean": -1.29, "tensor": [[-0.72, 0, 0.56], [0, -1.28, 0], [0.34, 0, -1.87]]}], "infrared_active_frequencies_cm-1": [32, 39, 52, 65, 71, 74, 77, 81, 85, 89, 107, 109, 114, 118, 120, 133, 142, 151], "permittivity_that_each_adds": [0.4, 0.04, 0.11, 0.02, 0.0, 0.16, 0.02, 0.03, 0.0, 0.01, 0.02, 0.01, 0.7, 0.84, 0.52, 0.11, 0.0, 0.19], "other_optical_frequencies_cm-1": [26, 34, 40, 52, 53, 57, 63, 72, 80, 81, 85, 86, 94, 106, 108, 115, 120, 123, 130, 137, 151], "highest_polar_longitudinal_frequency_cm-1": 158}, "ground_state": {"method": "r²SCAN+rVV10", "program": "dft", "energy_above_hull_meV_per_atom": 0, "magnetic_order": "antiferromagnetic", "kind_of_order_is_decided_in_this_method": false}, "notes_on_the_results": {"notes": ["Perturbation theory here doesn't take r²SCAN with spin, so the electronic permittivity is PBEsol's, on the same structure. HSE06 gave no electronic permittivity. One of its runs stopped before its end. So PBEsol stood in for HSE06. In our tests PBEsol+U's value was 8 to 34% above HSE06's in seven magnets, and 81% in one with a narrow gap, so it doesn't compare well with another crystal's in HSE06.", "Light that passes straight through the layers has indices of 2.914 and 3.289, which differ by 0.374.", "For a field straight across the layers the static permittivity is 9.46. Of the 3.19 that the ions add to the mean permittivity, 0.84 comes from the vibration at 118 cm⁻¹ (kinetic energy 53% La and 47% I), 0.70 from that at 114 cm⁻¹ (62% La and 38% I) and 0.52 from that at 120 cm⁻¹ (68% La and 32% I). The lowest vibration that adds 0.1 or more is at 32 cm⁻¹ (69% I and 31% La), and adds 0.40. The polar vibrations' mean frequency, weighted by what each adds and taken over inverse squares, is 69 cm⁻¹.", "The lowest optical vibration's kinetic energy is 64% I and 36% La, and the highest one's 71% La and 29% I.", "With so narrow a gap the electronic permittivity can be far off.", "The structure's symmetry forbids piezoelectricity.", "For comparison, the crystal was relaxed again and calculated wholly in PBEsol, without dispersion forces. Its volume there is 3.0% smaller. Its gap on the k-mesh is then 0.14 eV. That gives a mean electronic permittivity of 9.31 and a static one of 12.5, with the lowest vibration at 23 cm⁻¹. That relaxation, and any run in PBEsol with phonons or Berry phases, count in this record's times, but not in its values.", "The remaining notes are on the crystal's structure and ground state.", "The magnetic order is undecided, since the lowest states are too close to rank with confidence.", "The gap depends on the order: in r²SCAN+rVV10 and on the same k-points, another state, with a net moment of 1.0 μB per formula unit, has a gap that is 0.19 eV narrower.", "In r²SCAN+rVV10, a gap as narrow as this crystal's is often half the real one, or less."]}, "run_times": {"this_property": ["r²SCAN+rVV10 finite-difference Γ-point phonons with their ground state (28 atoms, 42 k-points, spin-polarised): 3.3 h on 16 vCPUs (Intel Xeon).", "r²SCAN+rVV10 single point with Berry-phase polarisation, 15 runs (28 atoms, 81 k-points, spin-polarised): 42 s to 6.4 min each on 16 vCPUs, summing to 52 min.", "r²SCAN+rVV10 single point with Berry-phase polarisation, 14 runs (28 atoms, 81 k-points, spin-polarised): 83 s to 5.0 min each on 32 vCPUs, summing to 43 min.", "HSE06 single point (28 atoms, 8 k-points, spin-polarised): 1.7 min on 16 vCPUs (AMD EPYC).", "HSE06 DFPT permittivity and Born charges with their ground state, unfinished (28 atoms, 8 k-points, spin-polarised): 10 h on 32 vCPUs (Intel Xeon).", "PBEsol single point (28 atoms, 8 k-points, spin-polarised): 38 s on 4 vCPUs (Intel Xeon).", "PBEsol single point, 2 runs (28 atoms, spin-polarised): 22 s (48 k-points) and 28 s (42 k-points) on 16 vCPUs.", "PBEsol single point with band energies, 6 runs (28 atoms, 42 k-points, spin-polarised): from 26 s (bands at 15 k-points) to 3.6 min (bands at 61 k-points) on 16 vCPUs, summing to 8.1 min.", "PBEsol DFPT permittivity and Born charges with their ground state (28 atoms, 42 k-points, 192-point k-mesh for the field's response in a reduced basis, spin-polarised): 70 min on 32 vCPUs (Intel Xeon).", "PBEsol relaxation, 2 runs (28 atoms, spin-polarised): 21 s (42 k-points, 2 steps) and 34 s (20 k-points, 7 steps) on 16 vCPUs.", "PBEsol DFPT Γ-point phonons, permittivity and Born charges with their ground state (28 atoms, 42 k-points, 192-point k-mesh for the field's response in a reduced basis, spin-polarised): 10 h on 32 vCPUs (Intel Xeon).", "Together these used 770 vCPU-hours."]}}